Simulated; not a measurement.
{"subject": "a clean grain boundary", "material": "ZrO2 (monoclinic)", "boundary": "(110) twin boundary", "method": "Plane-wave PAW DFT in our DFT code, at 0 K, without vibrations or spin–orbit coupling. The cell is a periodic bicrystal of 120 atoms, with two equivalent boundaries about 18 Å apart. r²SCAN relaxed its atoms (to 0.01 eV/Å, from a shaken start in place of the program's test for saddles) and its third vector, with the other two held at r²SCAN's bulk lattice. The boundary's energy is the bicrystal's excess over the perfect crystal, on the same k-points in the plane. The work of separation is the energy to part one boundary into two faces in 2 times its repeat, so it has no plastic work and no larger reconstruction. The faces are as the cut leaves them, and may keep part of the boundary. r²SCAN relaxed the faces on a coarser mesh, and their energy is on one as fine as the bicrystal's. The values in HSE06 and PBEsol are single points on r²SCAN's structures, scaled evenly to each method's own bulk volume. The bicrystal's mesh has 11 k-points (7 in HSE06), a Gaussian smearing of 0.01 eV is extrapolated to none, and the smooth cutoff's middle is 540 eV in r²SCAN, 510 eV in HSE06 and 510 eV in PBEsol. The search for lower electronic states was on for these energies.", "search": "Potentials only proposed the structures. 4,700 trials, many with annealing, varied the grains' slide and the boundary's number of atoms, in repeats of up to 3 coincidence cells, at the crystal's own composition. Most ran on the learned potential NEP89, and the learned potential PET-MAD ranked the best. The first two searches, which were independent, did not end on the same energy. r²SCAN relaxed 5 candidates, and this is the lowest that ended soundly, or the simplest within 0.003 J/m² plus 0.7% of it. The cut is the weakest that the potential found among 93 flat and wavy ones, with the two weakest compared in r²SCAN.", "lab_check": "Too few measurements could be compared to pass or fail our energies of oxides' boundaries. The mean error of r²SCAN was 0.83 J/m² for 2 loosely measured polycrystals, MgO and Al₂O₃ (45% of their size). Two or three ordered boundaries stood for each.", "our_tests": "These are of samples from all our crystals. Of 62 boundaries searched again, about three times as long and from other seeds, 4 fell by 3 to 5% in energy and no other by over 1%. In 30, grains 1.7 times as thick changed the energy by 1.3% on average (at most 6.5%), and the excess volume by 0.03 Å (10% of its mean). Relaxing 13 again, with no symmetry and the program's own tolerances and test for saddles, left 12 within 0.5%, while one grain of the other transformed. On six, VASP's r²SCAN was within 3% of our DFT code's in the work of separation, and in the energy within 4%, or 0.003 J/m² for a twin of 0.02.", "doubts": ["Its work of separation is an upper bound, as a larger repeat or a further search may find a weaker cut.", "Some of these results are doubtful; see the notes after them."], "geometry": {"relation": "The upper grain is the lower one turned by 180° about the boundary's normal.", "disorientation_deg": 92, "lower_grain's_directions": {"x": "[001]"}, "r²SCAN_lattice_constants_A": [5.153, 5.225, 5.33], "r²SCAN_beta_deg": 99.4, "space_group": "P2₁/c", "in_series": ["twins by 180° about the boundary's normal"]}, "boundary_energy_J_m2": {"r²SCAN": 0.455, "HSE06": 0.452, "PBEsol": 0.466}, "work_of_separation_J_m2": {"r²SCAN": 2.6, "HSE06": 2.38, "PBEsol": 2.41}, "agreement": "The methods agree on the sign of the boundary's energy, and span 3% of r²SCAN's value. The methods agree on the sign of the work of separation, and span 8% of r²SCAN's value.", "r²SCAN_plain_faces": {"about": "r²SCAN relaxed the perfect crystal's slab, 14 Å thick or more and in its smallest repeat, at the flat cut on this plane that the potential found weakest. Where the grains' planes differ, it's the mean of their two slabs. Those faces may be polar, and then lie far above the reconstructed ones that a real crystal would have. The work to those faces is the work of that cleaving less the boundary's energy.", "work_of_cleaving_the_perfect_crystal_J_m2": 2.94, "work_of_separation_to_those_faces_J_m2": 2.48}, "r²SCAN_form": {"about": "A bond joins unlike atoms within 2.83 Å, so any between like atoms go uncounted. An atom is disturbed if its nearest shells, of twelve or more atoms, lie, as a root mean square, over a tenth of the shortest bond from their places in either grain. A hole's radius is the distance from its middle to the nearest nucleus. Counts are for one boundary.", "excess_volume_A3_per_A2": 0.0, "repeat_in_coincidence_cells": 1, "repeat's_area_A2": 38.9, "the_boundary's_plane_is": "no mirror or glide plane", "disturbed_atoms_per_nm2": 66.9, "net_bonds_missing_per_nm2": -2.6, "bonds_cut_in_separation_per_nm2": 20.6, "shortest_distances_A": {"bicrystal": {"O–O": 2.5, "O–Zr": 2.02, "Zr–Zr": 3.32}, "bulk": {"O–O": 2.55, "O–Zr": 2.05, "Zr–Zr": 3.35}}, "roomiest_hole's_radius_A": {"bicrystal": 2.17, "bulk": 2.04}}, "r²SCAN_sites": {"about": "The 12 most disturbed of the boundary's unlike sites, and then the bulk's. The bulk's charges and moments are each element's mean.", "columns": ["element", "height_over_the_boundary_A", "in_each_repeat", "bonds", "shortest_bond_A", "mean_bond_A", "voronoi_volume_A3", "bader_charge_e"], "rows": [["O", -0.56, 1, 3, 2.06, 2.08, 13.4, -1.33], ["O", -0.53, 1, 4, 2.09, 2.26, 13.4, -1.37], ["O", 1.31, 1, 3, 2.07, 2.11, 13.4, -1.33], ["O", -0.48, 1, 4, 2.1, 2.19, 12.0, -1.35], ["O", -0.5, 1, 4, 2.07, 2.18, 11.7, -1.34], ["O", 0.98, 1, 3, 2.02, 2.1, 13.0, -1.32], ["Zr", -0.62, 1, 8, 2.09, 2.27, 9.6, 2.71], ["O", -2.0, 1, 3, 2.03, 2.1, 13.0, -1.31], ["O", 3.19, 1, 3, 2.03, 2.07, 13.3, -1.32], ["O", -2.34, 1, 3, 2.06, 2.12, 13.5, -1.32], ["O", 1.35, 1, 4, 2.12, 2.28, 13.2, -1.35], ["O", 3.43, 1, 3, 2.05, 2.11, 13.7, -1.33], ["Zr", "bulk", null, 7, 2.05, 2.16, 9.4, 2.69], ["O", "bulk", null, 4, 2.15, 2.21, 12.5, -1.34], ["O", "bulk", null, 3, 2.05, 2.09, 13.5, -1.34]]}, "band_edges_eV": {"about": "The bicrystal's levels are of its sampled k-points alone, which can miss their extremes by tenths of an eV, and a level within about 0.05 eV of an edge can't be told from it. The grains' edges are the perfect crystal's, aligned by the potentials at the atoms in their middles, and where the grains differ, the edge nearer to midgap is taken, and their offset alone narrows the cell's gap. A level beyond its edge, or a gap wider than the crystal's, comes from that sampling or the thin grains, and means only that no level was found in the gap there.", "r²SCAN": {"gap": 4.25, "the_perfect_crystal's_gap": 4.15, "highest_filled_level_over_the_valence_edge": 0.02, "lowest_empty_level_over_the_conduction_edge": 0.2, "upper_grain's_edges_over_the_lower's": 0.09}, "HSE06": {"gap": 5.36, "the_perfect_crystal's_gap": 5.29, "highest_filled_level_over_the_valence_edge": 0.02, "lowest_empty_level_over_the_conduction_edge": 0.19, "upper_grain's_edges_over_the_lower's": 0.1}, "PBEsol": {"gap": 3.77, "the_perfect_crystal's_gap": 3.59, "highest_filled_level_over_the_valence_edge": 0.01, "lowest_empty_level_over_the_conduction_edge": 0.27, "upper_grain's_edges_over_the_lower's": 0.08}}, "r²SCAN_other_forms": [{"repeat_in_coincidence_cells": 1, "boundary_energy_J_m2": 0.501, "excess_volume_A3_per_A2": -0.06}, {"repeat_in_coincidence_cells": 1, "boundary_energy_J_m2": 0.6, "excess_volume_A3_per_A2": 0.02}], "r²SCAN_structure": {"about": "The relaxed bicrystal, in Cartesian Å. One boundary lies at z = 18.22, and the other at about 1.", "cell": [[5.33, 0.0, 0.0], [-0.842, 7.29, 0.0], [0.548, -3.611, 36.442]], "atoms": ["O 0.61 0.87 1.27", "O 3.28 0.90 1.29", "Zr 4.79 2.62 1.30", "O -0.18 4.75 1.32", "O 2.45 4.90 1.36", "Zr 3.91 6.43 1.41", "O 1.06 2.87 2.79", "Zr 2.09 1.13 2.97", "Zr 1.34 4.89 3.09", "O 3.76 2.53 3.13", "O 2.80 6.58 3.26", "O 0.11 6.58 3.26", "O 2.55 4.50 4.78", "O -0.11 4.46 4.81", "O 2.34 1.39 4.98", "Zr 4.02 6.22 4.98", "Zr 3.98 2.75 5.17", "O 5.00 0.98 5.33", "O 0.38 6.47 6.31", "Zr 1.34 4.69 6.54", "Zr 1.31 1.21 6.73", "O 3.06 5.97 6.79", "O 0.09 2.97 6.93", "O 2.76 2.94 6.96", "O 2.58 0.78 8.41", "O 5.24 0.74 8.44", "O 1.42 5.06 8.57", "Zr 4.02 2.51 8.65", "Zr 3.13 6.33 8.83", "O 4.08 4.53 9.08", "O 0.41 2.76 9.93", "Zr 1.35 0.96 10.19", "Zr 0.47 4.78 10.37", "O 3.07 2.23 10.44", "O 5.42 -0.74 10.58", "O 2.75 -0.78 10.61", "O 1.73 4.35 12.05", "O 4.40 4.32 12.09", "O 1.43 1.32 12.22", "Zr 4.02 -1.21 12.28", "Zr 3.15 2.60 12.48", "O 4.11 0.82 12.71", "O 0.33 -0.98 13.68", "Zr 0.50 4.54 13.85", "Zr 0.47 1.07 14.03", "O 2.15 5.90 14.04", "O 4.59 2.83 14.21", "O 1.94 2.79 14.24", "O 1.69 0.71 15.76", "O 4.38 0.71 15.76", "O 0.73 4.76 15.89", "Zr 3.15 2.40 15.93", "Zr 3.24 -1.13 16.04", "O 3.43 4.42 16.22", "Zr 0.58 0.86 17.60", "O 2.04 2.39 17.66", "O 4.66 2.54 17.69", "Zr -0.30 4.67 17.72", "O 2.05 -0.90 17.72", "O 4.72 -0.87 17.74", "O 3.40 4.40 19.20", "Zr 3.20 -1.17 19.42", "Zr 2.99 2.39 19.50", "O 0.70 4.70 19.53", "O 1.44 0.79 19.57", "O 4.12 0.71 19.75", "O 1.81 2.77 21.19", "O 4.46 2.82 21.21", "Zr 0.32 1.05 21.35", "O 2.80 -1.36 21.41", "Zr 0.36 4.52 21.58", "O 5.46 -1.02 21.65", "O 4.00 0.81 22.74", "Zr 3.01 2.57 22.94", "Zr 3.88 -1.22 23.13", "O 1.30 1.27 23.17", "O 4.25 4.32 23.32", "O 1.58 4.33 23.36", "O 2.61 -0.81 24.81", "O 5.28 -0.76 24.84", "O 2.92 2.21 24.97", "Zr 0.32 4.76 25.05", "Zr 1.21 0.94 25.22", "O 0.26 2.73 25.47", "O 3.92 4.51 26.31", "Zr 3.83 -0.98 26.58", "Zr 3.87 2.48 26.76", "O 2.10 -2.24 26.85", "O 5.10 0.71 26.97", "O 2.43 0.76 27.01", "O 2.61 2.92 28.45", "O -0.06 2.96 28.49", "O 3.78 -1.37 28.60", "Zr 1.17 1.20 28.69", "Zr 2.05 -2.63 28.88", "O 1.11 -0.83 29.14", "O 4.78 0.95 29.98", "Zr 3.83 2.74 30.24", "Zr 4.71 -1.08 30.41", "O 2.12 1.47 30.48", "O 0.60 -2.85 30.62", "O 3.27 -2.81 30.65", "O 3.46 -0.65 32.10", "O 0.78 -0.64 32.13", "O 3.73 2.41 32.28", "Zr 2.00 -2.39 32.32", "Zr 2.02 1.11 32.51", "O 1.04 2.87 32.72", "O 5.75 -2.59 33.81", "Zr 4.68 -0.84 33.88", "O 3.08 -2.25 34.05", "Zr 4.72 2.63 34.11", "O 0.57 0.86 34.24", "O 3.23 0.91 34.27", "O 0.92 2.97 35.71", "O 3.59 2.89 35.89", "O 4.34 -1.02 35.93", "Zr 2.05 1.29 35.96", "Zr 2.68 -2.44 36.03", "O 1.64 -0.72 36.26"]}, "notes_on_the_results": {"doubts": ["Few or none of the search's random starts led straight to this form, so a lower one may well exist.", "A lower candidate was set aside, since its grains had distorted to their middles or its relaxation hadn't ended.", "With all its atoms free, the cleaved cell's thin grains or its second boundary changed, and r²SCAN's work of separation was 2.50 J/m². So the half of it around that boundary was held, which can leave the work a few per cent high.", "On the final mesh the cleaved cell has a force of 0.3 eV/Å left, counting its held atoms."]}, "run_times": ["search for the boundary's low forms, on the learned potential NEP89 (in LAMMPS) and the learned potential PET-MAD, 5 runs: 1,300 to 1,865 s each on 16 vCPUs (AMD EPYC, Intel Xeon).", "r²SCAN relaxation of the bulk, in our DFT code (12 atoms): 24 s on 16 vCPUs (AMD EPYC).", "r²SCAN relaxation of one form of the boundary, with single points of it and of the perfect crystal, in our DFT code, 5 runs (108 to 120 atoms): 60 to 155 s each on 16 vCPUs (AMD EPYC).", "choice of the supercell (360 atoms): 1 s on 16 vCPUs (AMD EPYC).", "r²SCAN relaxation of the boundary's supercell, in our DFT code, 2 runs (360 atoms): 50 to 113 s each on 16 vCPUs (AMD EPYC).", "search for the weakest cut, on the learned potential PET-MAD, 4 runs (120 to 240 atoms): 153 to 406 s each on 16 vCPUs (AMD EPYC, Intel Xeon).", "r²SCAN relaxation and single point of the cleaved cell, in our DFT code, 3 runs (120 atoms): 242 to 823 s each on 16 vCPUs (AMD EPYC, Intel Xeon).", "r²SCAN relaxation and single point of the cleaved cell, in our DFT code, 9 runs (48 to 480 atoms): 14 to 92 s each on one H100.", "r²SCAN single points of the bicrystal and the perfect crystal, in our DFT code, 3 runs (108 to 120 atoms): 180 to 247 s each on 16 vCPUs (AMD EPYC).", "HSE06 relaxation of the bulk, in our DFT code (12 atoms): 101 s on 16 vCPUs (AMD EPYC).", "HSE06 single points of the bicrystal and the perfect crystal, in our DFT code (120 atoms): 68 s on one H200.", "HSE06 single point of the cleaved cell, in our DFT code (240 atoms): 136 s on one H100.", "PBEsol relaxation of the bulk, in our DFT code (12 atoms): 20 s on 16 vCPUs (AMD EPYC).", "PBEsol single points of the bicrystal and the perfect crystal, in our DFT code (120 atoms): 113 s on 16 vCPUs (AMD EPYC).", "PBEsol single point of the cleaved cell, in our DFT code (240 atoms): 19 s on one H100.", "search for the perfect crystal's weakest flat cut, on the learned potential PET-MAD (48 atoms): 125 s on 8 vCPUs (AMD EPYC).", "search for the weakest cut, on the learned potential PET-MAD, 2 runs (480 atoms): 743 to 1,163 s each on 32 vCPUs (AMD EPYC, Intel Xeon)."]}